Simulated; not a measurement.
{"formula": "NaCdPO4", "space_group": "Pnma", "property": "dielectric response", "method": {"name": "r²SCAN perturbation theory, at 0 K", "program": "dft", "known_error": "In our tests against measurements, in r²SCAN, electronic permittivities of main-group and closed-shell compounds were typically 4% too high (65 crystals), and static ones under 20 were 4% off (85, mostly measured at room temperature)."}, "notes": ["The indices and the reflectance, at normal incidence, hold well below the gap and above the vibrations, and the polarisability is by Clausius and Mossotti's relation. A single permittivity is a mean over directions, and the single index and the reflectance follow from the mean electronic permittivity. The principal indices are listed lowest first, and the birefringence is their spread.", "Tensors have x along a and y in the plane of a and b, and a Born tensor is that of the atom at its site's listed position, with a row for each direction of the field. An element's sites are numbered in the structure's order.", "The listed frequencies are harmonic, at Γ and transverse, with each degenerate set given once. Stability away from Γ wasn't calculated.", "The remaining notes are on the crystal's structure and ground state.", "The gap in r²SCAN is typically 20 to 30% too narrow, by our tests."], "values": {"static_permittivity": 6.76, "electronic_permittivity": 2.78, "ionic_permittivity": 3.99, "refractive_index": 1.67, "principal_refractive_indices": [1.642, 1.676, 1.68], "birefringence": 0.038, "reflectance_below_the_gap": 0.062, "electronic_polarisability_Å3_per_formula_unit": 7.91, "static_permittivity_tensor": [[7.02, 0, 0], [0, 6.93, 0], [0, 0, 6.33]], "electronic_permittivity_tensor": [[2.81, 0, 0], [0, 2.82, 0], [0, 0, 2.7]], "born_charges_e": [{"site": "Na", "mean": 1.07, "tensor": [[1.02, -0.16, 0.01], [-0.11, 1.0, -0.05], [0.01, -0.03, 1.2]]}, {"site": "Cd", "mean": 2.43, "tensor": [[2.52, 0, -0.02], [0, 2.58, 0], [-0.02, 0, 2.18]]}, {"site": "P", "mean": 3.34, "tensor": [[3.45, 0, -0.26], [0, 3.3, 0], [0.3, 0, 3.27]]}, {"site": "O1", "mean": -1.7, "tensor": [[-2.63, 0, -0.3], [0, -1.18, 0], [-0.09, 0, -1.28]]}, {"site": "O2", "mean": -1.63, "tensor": [[-1.34, 0, 0.3], [0, -1.13, 0], [0.22, 0, -2.42]]}, {"site": "O3", "mean": -1.76, "tensor": [[-1.51, 0.41, 0.32], [0.49, -2.29, -0.14], [0.36, -0.1, -1.47]]}], "infrared_active_frequencies_cm-1": [114, 117, 117, 121, 140, 144, 158, 174, 174, 201, 209, 211, 233, 233, 267, 274, 281, 299, 310, 314, 421, 472, 484, 530, 555, 559, 600, 606, 928, 930, 933, 1015, 1036, 1064, 1112], "permittivity_that_each_adds": [0.1, 0.02, 0.07, 0.06, 0.28, 0.39, 0.06, 0.27, 0.27, 0.05, 0.36, 0.18, 0.22, 0.35, 0.04, 0.06, 0.08, 0.22, 0.01, 0.15, 0.01, 0.01, 0.0, 0.08, 0.06, 0.0, 0.07, 0.02, 0.0, 0.0, 0.2, 0.16, 0.13, 0.01, 0.01], "other_optical_frequencies_cm-1": [68, 72, 77, 103, 105, 108, 114, 130, 136, 143, 149, 174, 179, 189, 189, 201, 205, 228, 246, 251, 257, 259, 281, 286, 295, 394, 406, 412, 450, 451, 529, 561, 561, 562, 574, 604, 613, 935, 936, 939, 973, 980, 991, 1007, 1043, 1058], "highest_polar_longitudinal_frequency_cm-1": 1131}, "structure": {"cell": {"a": 10.859, "b": 6.512, "c": 5.042}, "sites": [["Na", "4a", 0, 0, 0], ["Cd", "4c", 0.2149, 0.25, 0.4824], ["P", "4c", 0.3975, 0.25, 0.9302], ["O", "4c", 0.0306, 0.25, 0.677], ["O", "4c", 0.3946, 0.25, 0.2339], ["O", "8d", 0.1698, 0.5615, 0.3064]], "relaxed_in": "r²SCAN", "starting_structure": "a measured one from the Crystallography Open Database"}, "ground_state": {"method": "r²SCAN", "program": "dft", "energy_above_hull_meV_per_atom": 0, "magnetic_order": "none"}, "notes_on_the_results": {"notes": ["Of the 3.99 that the ions add to the mean permittivity, 0.39 comes from the vibration at 144 cm⁻¹ (kinetic energy 46% Na, 27% O and 21% Cd), 0.36 from that at 209 cm⁻¹ (37% Cd, 32% Na and 24% O) and 0.35 from that at 233 cm⁻¹ (49% Na, 29% O, 11% P and 11% Cd). The lowest vibration that adds 0.1 or more is at 140 cm⁻¹ (33% Cd, 29% Na, 26% O and 12% P), and adds 0.28. The polar vibrations' mean frequency, weighted by what each adds and taken over inverse squares, is 202 cm⁻¹. That leaves out those under 117 cm⁻¹, which together add only 0.10.", "The lowest optical vibration's kinetic energy is 37% Cd, 32% Na and 21% O, and the highest one's 58% O and 42% P.", "The structure's symmetry forbids piezoelectricity.", "The remaining notes are on the crystal's structure and ground state.", "The crystal's relaxation began in space group Pna2_1 with 28 atoms in the primitive cell, and ended within 0.03 Å of the higher symmetry of space group Pnma."]}, "run_times": {"this_property": ["r²SCAN DFPT Γ-point phonons, permittivity and Born charges with their ground state (28 atoms, 36 k-points, further k-points of its own for the field's response): 2.2 min on 16 vCPUs (AMD EPYC)."]}}